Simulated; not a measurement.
{"formula": "YbCo2Ge2", "space_group": "I4/mmm", "property": "Bader charges", "method": {"name": "r²SCAN, with Bader's analysis of the density", "program": "our DFT code", "known_error": "In our tests on over 100 crystals, our DFT code's and VASP's mean charges of an element differed by 0.01 e in the median, and by about 0.3 e at most, in perchlorates, where our DFT code's match a calculation with all the electrons."}, "notes": ["A Bader charge is not an oxidation state: in a salt it's usually smaller, and in an alloy it also counts how the atoms share the space.", "Our own script averages the atoms' charges, and gives any maximum of the density on a bond between two like atoms of a non-metal or metalloid to those atoms.", "Electrons between the atoms, as in an electride, count as an atom's unless the density has a maximum there.", "The values leave out spin–orbit coupling.", "The remaining notes are on the crystal's structure and ground state.", "r²SCAN binds trivalent Yb too weakly, by about 0.6 eV for each Yb atom beyond its usual error, and divalent YbCl₂ by 0.4, in our tests against measurement. It also puts Yb's filled 4f levels too high, which narrows the gap of a compound of divalent Yb or closes it."], "caution": "The crystal's structure or ground state is in some doubt; see the notes after the results.", "structure": {"cell": {"a": 3.917, "c": 10.126}, "sites": [["Yb", "2a", 0, 0, 0], ["Co", "4d", 0, 0.5, 0.25], ["Ge", "4e", 0, 0, 0.371]], "relaxed_in": "r²SCAN", "starting_structure": "a calculated one from the Materials Project"}, "values": {"mean_charges_e": {"Yb": 1.46, "Co": -0.25, "Ge": -0.48}, "mean_basin_volumes_Å3": {"Yb": 15.2, "Co": 13.5, "Ge": 17.8}}, "ground_state": {"method": "r²SCAN", "program": "our DFT code", "energy_above_hull_meV_per_atom": 0, "magnetic_order": "ferrimagnetic", "kind_of_order_is_decided_in_this_method": false}, "notes_on_the_results": {"notes": ["The remaining notes are on the crystal's structure and ground state.", "The magnetic order is undecided, since the lowest states are too close to rank with confidence. DFT often gives a metal weak moments that the real one lacks, so this one's may not be real.", "Spin–orbit coupling takes the ground state's density of states at the Fermi level from 0.62 to 1.32 per eV per atom. So large a change may come from a sharp peak, and is then unreliable."]}, "run_times": {"this_property": ["Our DFT code, r²SCAN single point with Bader charges (10 atoms, 600 k-points, spin-polarised): 58 s on 16 vCPUs (AMD EPYC)."]}}